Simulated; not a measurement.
{"material": "amorphous Al₀.₅Hf₀.₅O₁.₂₇N₀.₃₂ on InSb", "family": "amorphous insulators on silicon, germanium and other cubic channels", "design": {"channel": "InSb", "host": "Al", "guest": "Hf", "share": 0.5, "nitrogen": 0.2}, "what": "one periodic stack of amorphous Al₀.₅Hf₀.₅O₁.₂₇N₀.₃₂ and InSb(001), with two interfaces", "formula": "Al38Hf38In48N26O106Sb40", "method": "A stack is periodic, with two abrupt interfaces on InSb(001), and has no native oxide, interlayer, hydrogen or fixed charge. Both of the channel's faces end in In. The insulator has just enough extra anions to take the electrons of the faces' cut bonds. The insulator was melted and quenched between the faces by the learned potential PET-MAD, with every mass set to 25 u, under restraints that keep the channel whole, its back bonds free of anions, the anions apart and the film unpolarised. Then r²SCAN relaxed it for up to about eight steps at one k-point, with the channel's inner planes held, and lined up the two sides by the potentials at their atoms. The insulator's edges are medians over 6 cells of the glass alone, which PET-MAD quenched and r²SCAN relaxed. They are from PBE0 with 1/ε∞ of exact exchange, in one snapshot of PET-MAD's zero-point and 300 K vibrations. The channel's edges are HSE06's at r²SCAN's lattice, with the valence edge raised as spin–orbit coupling raises r²SCAN's. The code is our DFT code, but for the channel's lattice and spin–orbit shift and the glass's ε∞, which are VASP's.", "check_against_measurements": {"summary": "This method failed its check, against internal photoemission from one group on 12 channels and photoemission from seven groups on silicon. Between channels, a change in the insulator's conduction edge over the channel's valence edge was 0.68 eV off (root mean square), where 0.5 was allowed and predicting no change gives 0.70. A change of insulator was 0.69 eV off for electrons, against 0.64, and 0.87 for holes, against 0.92. Without silica, both were about twice as far off as predicting no change. Against internal photoemission, the conduction edges of insulators other than silica lay 0.5 eV too low on silicon, on average, and 0.5 eV too high on germanium. Barriers for holes were 0.7 eV too high on average, and Al₂O₃'s and HfO₂'s on silicon 0.9 to 2.3 eV too high. Nine of the alloy channels weren't compared, SiGe among them. The channel's gap, which the barrier for electrons subtracts, is unchecked, as are the density, the permittivity and the bonds.", "properties": {}}, "caveats": ["The potential feels no long-range field, and it sets where the ions near the interface end up, and so the interface's dipole. Melting eight pairs again in r²SCAN moved their mean barriers by up to 0.7 eV, and the standard errors leave that out.", "A stack has a gap if r²SCAN gives it over 0.3 eV at its one k-point. The others are averaged in, and the mean is unsound if they are the majority.", "By our own rule, a cell is partly crystallised if its cations' strongest Bragg peak is over half a perfect crystal's. Glassy ones have 0.15 to 0.4 of it, and some lie between.", "The hybrid's gaps of these glasses can miss those of real films by about 2 eV either way. Silica's is 9.9 eV against a measured 8.9 (Afanas'ev and Stesmans, 2000)."], "caution": "Some of these results are doubtful; see the notes after them.", "against_photoemission": "This very pair wasn't compared. In the check's Al₂O₃ on InSb, the insulator's conduction edge over the channel's valence edge is 0.12 eV above one group's measured value, and the barrier for holes is 0.94 eV above what follows from that group's gap of the insulator. Nitrogen moves the valence edge, and this design may miss by another amount.", "this_stack": {"electron_barrier_ev": 2.97, "hole_barrier_ev": 2.528, "r2scan_gap_at_one_k_point_ev": 1.017}, "mean_of_all_stacks": {"electron_barrier_ev": 2.997, "hole_barrier_ev": 2.497, "percent_with_a_gap": 90.0}, "partly_crystallised": false, "strongest_bragg_peak_of_the_cations": 0.155, "mean_atom_of_the_channel_faces": {"bonds_to_insulator_anions": 2.188, "bonds_to_insulator_cations": 0.375, "bonds_along_the_face": 0.0, "share_with_under_four_bonds": 0.062}, "largest_force_left_ev_angstrom": 1.444, "quench_ps": 13.8, "structure_from_learned_potential": {"lattice_angstrom": [[13.113, 0.0, 0.0], [0.0, 13.113, 0.0], [0.0, 0.0, 33.676]], "sites_fractional": [["In", 0.0562, 0.053, 0.4801], ["In", 0.2885, 0.2301, 0.485], ["In", 0.0092, 0.4849, 0.4983], ["In", 0.2111, 0.7491, 0.5008], ["In", 0.5478, 0.9934, 0.4873], ["In", 0.723, 0.2412, 0.5049], ["In", 0.5019, 0.5063, 0.473], ["In", 0.7937, 0.7536, 0.4737], ["Sb", 0.1439, 0.3718, 0.447], ["Sb", 0.4002, 0.1083, 0.4325], ["Sb", 0.1206, 0.8753, 0.4384], ["Sb", 0.3629, 0.6461, 0.442], ["Sb", 0.6382, 0.3687, 0.4378], ["Sb", 0.8775, 0.1477, 0.4465], ["Sb", 0.6483, 0.8728, 0.4321], ["Sb", 0.9022, 0.6034, 0.4342], ["In", 0.006, 0.2593, 0.3926], ["In", 0.253, 0.0006, 0.3895], ["In", 0.0009, 0.7506, 0.3878], ["In", 0.252, 0.5043, 0.3919], ["In", 0.5046, 0.2539, 0.3884], ["In", 0.7667, 0.0173, 0.3901], ["In", 0.5008, 0.7536, 0.3895], ["In", 0.753, 0.5024, 0.3886], ["Sb", 0.125, 0.125, 0.3407], ["Sb", 0.375, 0.375, 0.3407], ["Sb", 0.125, 0.625, 0.3407], ["Sb", 0.375, 0.875, 0.3407], ["Sb", 0.625, 0.125, 0.3407], ["Sb", 0.875, 0.375, 0.3407], ["Sb", 0.625, 0.625, 0.3407], ["Sb", 0.875, 0.875, 0.3407], ["In", 0.0, 0.0, 0.292], ["In", 0.25, 0.25, 0.292], ["In", 0.0, 0.5, 0.292], ["In", 0.25, 0.75, 0.292], ["In", 0.5, 0.0, 0.292], ["In", 0.75, 0.25, 0.292], ["In", 0.5, 0.5, 0.292], ["In", 0.75, 0.75, 0.292], ["Sb", 0.125, 0.375, 0.2434], ["Sb", 0.375, 0.125, 0.2434], ["Sb", 0.125, 0.875, 0.2434], ["Sb", 0.375, 0.625, 0.2434], ["Sb", 0.625, 0.375, 0.2434], ["Sb", 0.875, 0.125, 0.2434], ["Sb", 0.625, 0.875, 0.2434], ["Sb", 0.875, 0.625, 0.2434], ["In", 0.0, 0.25, 0.1947], ["In", 0.25, 0.0, 0.1947], ["In", 0.0, 0.75, 0.1947], ["In", 0.25, 0.5, 0.1947], ["In", 0.5, 0.25, 0.1947], ["In", 0.75, 0.0, 0.1947], ["In", 0.5, 0.75, 0.1947], ["In", 0.75, 0.5, 0.1947], ["Sb", 0.125, 0.125, 0.146], ["Sb", 0.375, 0.375, 0.146], ["Sb", 0.125, 0.625, 0.146], ["Sb", 0.375, 0.875, 0.146], ["Sb", 0.625, 0.125, 0.146], ["Sb", 0.875, 0.375, 0.146], ["Sb", 0.625, 0.625, 0.146], ["Sb", 0.875, 0.875, 0.146], ["In", 0.0003, 0.999, 0.0973], ["In", 0.2437, 0.2561, 0.0972], ["In", 0.0105, 0.4933, 0.0961], ["In", 0.2389, 0.7579, 0.0944], ["In", 0.4987, 0.9968, 0.0987], ["In", 0.7466, 0.2521, 0.0972], ["In", 0.5014, 0.4956, 0.0944], ["In", 0.7605, 0.7364, 0.1001], ["Sb", 0.1412, 0.3862, 0.0435], ["Sb", 0.359, 0.113, 0.052], ["Sb", 0.1052, 0.8787, 0.0414], ["Sb", 0.359, 0.6176, 0.0466], ["Sb", 0.6363, 0.3761, 0.0443], ["Sb", 0.8644, 0.1144, 0.05], ["Sb", 0.628, 0.8602, 0.0571], ["Sb", 0.8838, 0.6228, 0.0476], ["In", 0.9907, 0.2553, 0.0106], ["In", 0.2008, 0.0433, 0.9975], ["In", 0.9419, 0.779, 0.9919], ["In", 0.3087, 0.4803, 0.9818], ["In", 0.5309, 0.2028, 0.0157], ["In", 0.747, 0.9726, 0.0039], ["In", 0.5031, 0.7391, 0.0087], ["In", 0.7957, 0.4861, 0.9934], ["O", 0.7991, 0.55, 0.8495], ["Hf", 0.0615, 0.6831, 0.5809], ["O", 0.963, 0.3434, 0.748], ["Hf", 0.7396, 0.9921, 0.8197], ["O", 0.0564, 0.2224, 0.6963], ["O", 0.9652, 0.4891, 0.8015], ["O", 0.617, 0.3087, 0.84], ["Hf", 0.2641, 0.8592, 0.5928], ["O", 0.0404, 0.0148, 0.7093], ["Hf", 0.0968, 0.4651, 0.8357], ["Hf", 0.3842, 0.2526, 0.8252], ["Al", 0.4185, 0.819, 0.9183], ["Al", 0.0202, 0.1067, 0.6712], ["Al", 0.1643, 0.8551, 0.8261], ["Hf", 0.6718, 0.7759, 0.9401], ["Hf", 0.4648, 0.959, 0.6652], ["O", 0.8301, 0.3302, 0.8106], ["O", 0.7988, 0.4577, 0.7519], ["Al", 0.2876, 0.6391, 0.814], ["O", 0.5539, 0.972, 0.6144], ["O", 0.7419, 0.0818, 0.7022], ["N", 0.5657, 0.5131, 0.8867], ["Hf", 0.1106, 0.6583, 0.7508], ["Al", 0.5245, 0.701, 0.7802], ["O", 0.1, 0.9382, 0.7914], ["O", 0.9714, 0.41, 0.8696], ["O", 0.4284, 0.1151, 0.6492], ["O", 0.7656, 0.6588, 0.7698], ["Al", 0.2989, 0.5998, 0.7074], ["Hf", 0.9901, 0.0384, 0.807], ["O", 0.6019, 0.6619, 0.8209], ["O", 0.1833, 0.3365, 0.7395], ["O", 0.0619, 0.6, 0.8724], ["N", 0.9065, 0.7021, 0.5972], ["O", 0.6994, 0.8858, 0.897], ["Hf", 0.8867, 0.8267, 0.6339], ["O", 0.3925, 0.3662, 0.6023], ["O", 0.8776, 0.9613, 0.8466], ["Al", 0.4994, 0.7173, 0.6839], ["O", 0.5885, 0.425, 0.611], ["O", 0.5888, 0.6495, 0.6462], ["O", 0.822, 0.2816, 0.7024], ["Hf", 0.6775, 0.5435, 0.7346], ["O", 0.2732, 0.7027, 0.7412], ["N", 0.8125, 0.7056, 0.673], ["O", 0.7271, 0.0555, 0.5944], ["Hf", 0.848, 0.6092, 0.5531], ["O", 0.4012, 0.9582, 0.9144], ["N", 0.0896, 0.1411, 0.7795], ["O", 0.8968, 0.9494, 0.5969], ["N", 0.7781, 0.2268, 0.5666], ["O", 0.9976, 0.2201, 0.5701], ["O", 0.9641, 0.6128, 0.7438], ["O", 0.0873, 0.8201, 0.8681], ["O", 0.4186, 0.2689, 0.5232], ["O", 0.2665, 0.1632, 0.8255], ["Al", 0.0593, 0.8847, 0.703], ["O", 0.7724, 0.394, 0.8899], ["O", 0.2359, 0.5216, 0.6272], ["N", 0.2925, 0.2696, 0.6575], ["O", 0.3171, 0.6164, 0.865], ["O", 0.7202, 0.2355, 0.7651], ["O", 0.4272, 0.6697, 0.9235], ["O", 0.8722, 0.3423, 0.9814], ["Hf", 0.19, 0.0379, 0.7489], ["Hf", 0.7761, 0.3895, 0.5772], ["Hf", 0.573, 0.1586, 0.868], ["O", 0.9384, 0.4764, 0.692], ["O", 0.4652, 0.4977, 0.5306], ["O", 0.1071, 0.0929, 0.6303], ["Al", 0.136, 0.191, 0.8341], ["N", 0.011, 0.62, 0.5321], ["Al", 0.1863, 0.272, 0.6925], ["Al", 0.2848, 0.6461, 0.625], ["O", 0.0196, 0.847, 0.6564], ["O", 0.7177, 0.1365, 0.8414], ["Al", 0.7223, 0.2564, 0.8171], ["Hf", 0.5106, 0.0337, 0.9492], ["Al", 0.681, 0.7501, 0.6499], ["Al", 0.822, 0.3239, 0.7538], ["Hf", 0.502, 0.0158, 0.7792], ["O", 0.064, 0.8313, 0.5632], ["O", 0.5376, 0.2137, 0.5829], ["O", 0.521, 0.006, 0.7169], ["O", 0.1179, 0.3896, 0.5735], ["O", 0.2323, 0.6974, 0.5773], ["O", 0.6656, 0.2167, 0.6446], ["Hf", 0.5092, 0.3819, 0.561], ["Al", 0.6018, 0.8704, 0.8596], ["O", 0.0847, 0.1478, 0.9786], ["Hf", 0.2378, 0.361, 0.61], ["O", 0.4485, 0.1725, 0.9597], ["N", 0.6614, 0.0115, 0.7684], ["N", 0.5877, 0.8346, 0.6759], ["Al", 0.8714, 0.4394, 0.8366], ["O", 0.4963, 0.1564, 0.8052], ["Al", 0.2931, 0.6537, 0.9148], ["O", 0.3913, 0.3415, 0.8715], ["Hf", 0.9515, 0.3296, 0.673], ["O", 0.7678, 0.9206, 0.6597], ["Al", 0.6322, 0.3862, 0.884], ["O", 0.6883, 0.4949, 0.9472], ["O", 0.719, 0.6787, 0.8978], ["O", 0.5249, 0.8514, 0.955], ["Al", 0.6648, 0.1772, 0.5955], ["O", 0.4214, 0.1446, 0.8784], ["Hf", 0.8806, 0.114, 0.5885], ["Al", 0.6869, 0.9458, 0.6184], ["O", 0.4098, 0.8392, 0.5886], ["Hf", 0.8649, 0.7331, 0.7304], ["O", 0.7123, 0.8158, 0.602], ["Al", 0.9536, 0.9058, 0.5521], ["Hf", 0.1229, 0.1283, 0.5682], ["Hf", 0.2686, 0.1058, 0.6413], ["N", 0.4558, 0.4449, 0.9589], ["O", 0.3704, 0.3549, 0.7792], ["O", 0.108, 0.3171, 0.8138], ["Hf", 0.877, 0.5638, 0.6443], ["O", 0.6039, 0.0572, 0.9958], ["O", 0.5717, 0.9893, 0.8385], ["N", 0.9006, 0.1543, 0.6463], ["N", 0.4342, 0.0272, 0.5362], ["Al", 0.7747, 0.1835, 0.6706], ["N", 0.9005, 0.3826, 0.6201], ["Al", 0.9349, 0.4835, 0.7484], ["Hf", 0.2902, 0.0525, 0.8876], ["O", 0.9986, 0.0332, 0.542], ["O", 0.0118, 0.7879, 0.7325], ["O", 0.6005, 0.1368, 0.5092], ["N", 0.764, 0.5431, 0.6007], ["O", 0.3809, 0.6421, 0.6664], ["O", 0.5964, 0.6579, 0.9685], ["O", 0.7109, 0.5109, 0.6794], ["Hf", 0.0582, 0.0976, 0.9206], ["O", 0.2253, 0.1232, 0.7014], ["N", 0.1628, 0.5711, 0.7045], ["O", 0.1929, 0.8866, 0.7181], ["O", 0.7897, 0.8596, 0.7396], ["Hf", 0.4269, 0.3131, 0.9282], ["N", 0.1982, 0.5383, 0.7929], ["O", 0.553, 0.6635, 0.7307], ["O", 0.1178, 0.3756, 0.6585], ["Al", 0.7197, 0.8151, 0.5479], ["O", 0.8526, 0.0712, 0.7817], ["O", 0.2764, 0.789, 0.9204], ["N", 0.987, 0.9568, 0.9216], ["O", 0.182, 0.1847, 0.8916], ["Al", 0.6468, 0.5296, 0.6333], ["Hf", 0.0444, 0.5833, 0.9314], ["O", 0.398, 0.823, 0.7012], ["N", 0.3098, 0.9503, 0.6483], ["Al", 0.2926, 0.0106, 0.5307], ["N", 0.7369, 0.6886, 0.526], ["O", 0.6525, 0.3718, 0.5365], ["Al", 0.2751, 0.8459, 0.6799], ["N", 0.1954, 0.1069, 0.5108], ["N", 0.1936, 0.009, 0.9351], ["O", 0.5719, 0.4566, 0.7538], ["Hf", 0.68, 0.9341, 0.712], ["Al", 0.7476, 0.111, 0.7519], ["Al", 0.9886, 0.3591, 0.5768], ["Hf", 0.3444, 0.8378, 0.7624], ["O", 0.2698, 0.8775, 0.5293], ["O", 0.0024, 0.2478, 0.9208], ["O", 0.2388, 0.0147, 0.5808], ["O", 0.2292, 0.7617, 0.6441], ["O", 0.3543, 0.4913, 0.729], ["Al", 0.0188, 0.7135, 0.8497], ["O", 0.2371, 0.2125, 0.5876], ["O", 0.6058, 0.8903, 0.5401], ["O", 0.4208, 0.6363, 0.8029], ["Al", 0.557, 0.536, 0.9436], ["N", 0.0415, 0.7382, 0.9453], ["Hf", 0.9113, 0.3772, 0.9245], ["O", 0.5051, 0.7899, 0.8757], ["Al", 0.0743, 0.2754, 0.7637], ["O", 0.8398, 0.8684, 0.5261], ["O", 0.8907, 0.7513, 0.8574], ["N", 0.8934, 0.4339, 0.5406], ["O", 0.0327, 0.579, 0.6302], ["O", 0.0835, 0.7269, 0.8053], ["N", 0.3364, 0.9896, 0.7677], ["Al", 0.1228, 0.5129, 0.6596], ["O", 0.185, 0.4115, 0.8781], ["O", 0.2718, 0.7795, 0.8115], ["Hf", 0.1258, 0.8611, 0.9229], ["Al", 0.4568, 0.4029, 0.7394], ["Al", 0.4975, 0.9267, 0.5688], ["O", 0.2779, 0.328, 0.9532], ["O", 0.7008, 0.8377, 0.825], ["O", 0.5754, 0.2811, 0.9102], ["Hf", 0.451, 0.2693, 0.6477], ["Hf", 0.1516, 0.3241, 0.9213], ["O", 0.2132, 0.5767, 0.9435], ["O", 0.4908, 0.8348, 0.7796], ["N", 0.8901, 0.5386, 0.9344], ["Al", 0.2609, 0.4352, 0.762], ["O", 0.0586, 0.4291, 0.9469], ["O", 0.2291, 0.9518, 0.8549], ["Hf", 0.7534, 0.6879, 0.8304], ["Hf", 0.8723, 0.8767, 0.8979], ["N", 0.8041, 0.8427, 0.9626], ["O", 0.612, 0.0681, 0.9119], ["Al", 0.4878, 0.1597, 0.5382], ["Al", 0.7665, 0.5444, 0.9052], ["O", 0.0354, 0.1098, 0.8556], ["Hf", 0.4829, 0.6275, 0.8639], ["O", 0.4796, 0.3264, 0.6986]]}, "structure_after_r2scan": {"lattice_angstrom": [[13.113, 0.0, 0.0], [0.0, 13.113, 0.0], [0.0, 0.0, 33.676]], "sites_fractional": [["In", 0.0599, 0.0631, 0.482], ["In", 0.2948, 0.2342, 0.4862], ["In", 0.0239, 0.5027, 0.4998], ["In", 0.1606, 0.7745, 0.5071], ["In", 0.5527, 0.9949, 0.4882], ["In", 0.7302, 0.2439, 0.5055], ["In", 0.493, 0.5117, 0.4716], ["In", 0.7676, 0.7314, 0.4688], ["Sb", 0.148, 0.3761, 0.4485], ["Sb", 0.404, 0.109, 0.4335], ["Sb", 0.1143, 0.8844, 0.4381], ["Sb", 0.3549, 0.6535, 0.4436], ["Sb", 0.6325, 0.3698, 0.4394], ["Sb", 0.8806, 0.1507, 0.4469], ["Sb", 0.6411, 0.8715, 0.4306], ["Sb", 0.9013, 0.5977, 0.4338], ["In", 0.0097, 0.2633, 0.3932], ["In", 0.256, 0.0025, 0.3898], ["In", 0.9987, 0.7497, 0.3884], ["In", 0.2579, 0.5083, 0.3924], ["In", 0.5054, 0.2553, 0.3879], ["In", 0.7677, 0.0166, 0.3907], ["In", 0.4934, 0.7455, 0.3894], ["In", 0.7483, 0.4966, 0.3885], ["Sb", 0.125, 0.125, 0.3407], ["Sb", 0.375, 0.375, 0.3407], ["Sb", 0.125, 0.625, 0.3407], ["Sb", 0.375, 0.875, 0.3407], ["Sb", 0.625, 0.125, 0.3407], ["Sb", 0.875, 0.375, 0.3407], ["Sb", 0.625, 0.625, 0.3407], ["Sb", 0.875, 0.875, 0.3407], ["In", 0.0, 0.0, 0.292], ["In", 0.25, 0.25, 0.292], ["In", 0.0, 0.5, 0.292], ["In", 0.25, 0.75, 0.292], ["In", 0.5, 0.0, 0.292], ["In", 0.75, 0.25, 0.292], ["In", 0.5, 0.5, 0.292], ["In", 0.75, 0.75, 0.292], ["Sb", 0.125, 0.375, 0.2434], ["Sb", 0.375, 0.125, 0.2434], ["Sb", 0.125, 0.875, 0.2434], ["Sb", 0.375, 0.625, 0.2434], ["Sb", 0.625, 0.375, 0.2434], ["Sb", 0.875, 0.125, 0.2434], ["Sb", 0.625, 0.875, 0.2434], ["Sb", 0.875, 0.625, 0.2434], ["In", 0.0, 0.25, 0.1947], ["In", 0.25, 0.0, 0.1947], ["In", 0.0, 0.75, 0.1947], ["In", 0.25, 0.5, 0.1947], ["In", 0.5, 0.25, 0.1947], ["In", 0.75, 0.0, 0.1947], ["In", 0.5, 0.75, 0.1947], ["In", 0.75, 0.5, 0.1947], ["Sb", 0.125, 0.125, 0.146], ["Sb", 0.375, 0.375, 0.146], ["Sb", 0.125, 0.625, 0.146], ["Sb", 0.375, 0.875, 0.146], ["Sb", 0.625, 0.125, 0.146], ["Sb", 0.875, 0.375, 0.146], ["Sb", 0.625, 0.625, 0.146], ["Sb", 0.875, 0.875, 0.146], ["In", 0.998, 0.0016, 0.0963], ["In", 0.2412, 0.2587, 0.0971], ["In", 0.0095, 0.4952, 0.0948], ["In", 0.2404, 0.7566, 0.095], ["In", 0.5006, 0.9953, 0.0986], ["In", 0.7463, 0.2522, 0.097], ["In", 0.4993, 0.4991, 0.0949], ["In", 0.7608, 0.7367, 0.0995], ["Sb", 0.1423, 0.3893, 0.0421], ["Sb", 0.362, 0.1155, 0.0532], ["Sb", 0.1085, 0.8772, 0.0425], ["Sb", 0.3649, 0.625, 0.046], ["Sb", 0.6303, 0.3755, 0.0447], ["Sb", 0.8685, 0.123, 0.0478], ["Sb", 0.6337, 0.8655, 0.0555], ["Sb", 0.8838, 0.6271, 0.0453], ["In", 0.9934, 0.2622, 0.0058], ["In", 0.2081, 0.04, 0.0005], ["In", 0.9515, 0.7851, 0.9908], ["In", 0.314, 0.4925, 0.9811], ["In", 0.5322, 0.1999, 0.015], ["In", 0.7547, 0.9786, 0.0024], ["In", 0.5082, 0.7475, 0.0068], ["In", 0.7818, 0.487, 0.9963], ["O", 0.8008, 0.5539, 0.8497], ["Hf", 0.078, 0.6891, 0.5833], ["O", 0.9702, 0.3511, 0.7494], ["Hf", 0.749, 0.9945, 0.8243], ["O", 0.0628, 0.2299, 0.698], ["O", 0.9675, 0.4951, 0.8043], ["O", 0.6275, 0.316, 0.8412], ["Hf", 0.2781, 0.8653, 0.5956], ["O", 0.0498, 0.0199, 0.7086], ["Hf", 0.1038, 0.472, 0.8353], ["Hf", 0.3855, 0.2545, 0.827], ["Al", 0.4224, 0.8257, 0.9167], ["Al", 0.0286, 0.1152, 0.6719], ["Al", 0.1685, 0.8595, 0.8265], ["Hf", 0.6822, 0.7882, 0.9388], ["Hf", 0.4766, 0.9669, 0.6662], ["O", 0.8382, 0.335, 0.8118], ["O", 0.8032, 0.4618, 0.7527], ["Al", 0.2894, 0.6542, 0.8094], ["O", 0.5673, 0.9809, 0.6157], ["O", 0.758, 0.0868, 0.7049], ["N", 0.5713, 0.5227, 0.8857], ["Hf", 0.1159, 0.6667, 0.749], ["Al", 0.5304, 0.708, 0.7807], ["O", 0.1095, 0.947, 0.793], ["O", 0.9801, 0.4075, 0.8714], ["O", 0.4382, 0.1222, 0.6501], ["O", 0.7694, 0.662, 0.7683], ["Al", 0.3119, 0.6087, 0.7121], ["Hf", 0.9973, 0.0421, 0.8118], ["O", 0.6055, 0.6686, 0.8213], ["O", 0.1902, 0.3412, 0.7403], ["O", 0.066, 0.6069, 0.8703], ["N", 0.9207, 0.7061, 0.597], ["O", 0.6716, 0.8951, 0.8994], ["Hf", 0.8949, 0.8317, 0.6343], ["O", 0.4093, 0.3738, 0.6044], ["O", 0.8888, 0.9604, 0.8501], ["Al", 0.5091, 0.7249, 0.6854], ["O", 0.6153, 0.4292, 0.6076], ["O", 0.5955, 0.6586, 0.6455], ["O", 0.8299, 0.2896, 0.7033], ["Hf", 0.6797, 0.5459, 0.7362], ["O", 0.2857, 0.7025, 0.7502], ["N", 0.8206, 0.712, 0.6727], ["O", 0.7411, 0.0636, 0.5939], ["Hf", 0.8485, 0.6204, 0.5546], ["O", 0.4076, 0.9661, 0.9108], ["N", 0.095, 0.147, 0.7815], ["O", 0.913, 0.96, 0.6011], ["N", 0.7875, 0.2388, 0.568], ["O", 0.0073, 0.2344, 0.5713], ["O", 0.9722, 0.6179, 0.7467], ["O", 0.074, 0.8317, 0.8657], ["O", 0.428, 0.2723, 0.5241], ["O", 0.2692, 0.1589, 0.8307], ["Al", 0.0669, 0.8891, 0.704], ["O", 0.7802, 0.4015, 0.8907], ["O", 0.2519, 0.5271, 0.629], ["N", 0.3014, 0.2781, 0.6585], ["O", 0.3155, 0.6282, 0.8621], ["O", 0.7307, 0.2374, 0.7667], ["O", 0.4308, 0.6711, 0.9221], ["O", 0.8678, 0.3542, 0.9824], ["Hf", 0.1953, 0.0458, 0.75], ["Hf", 0.7758, 0.4011, 0.5787], ["Hf", 0.5813, 0.1709, 0.869], ["O", 0.9431, 0.4864, 0.6935], ["O", 0.4699, 0.4967, 0.5306], ["O", 0.1164, 0.1055, 0.6312], ["Al", 0.1388, 0.1984, 0.8358], ["N", 0.066, 0.6418, 0.5276], ["Al", 0.1936, 0.278, 0.6932], ["Al", 0.2924, 0.6551, 0.631], ["O", 0.0277, 0.8455, 0.6579], ["O", 0.7247, 0.1423, 0.8432], ["Al", 0.7315, 0.2608, 0.8185], ["Hf", 0.5195, 0.0356, 0.9471], ["Al", 0.6888, 0.7582, 0.6499], ["Al", 0.8289, 0.3288, 0.7549], ["Hf", 0.5139, 0.0272, 0.7801], ["O", 0.0712, 0.8384, 0.5619], ["O", 0.55, 0.2177, 0.5824], ["O", 0.5351, 0.0156, 0.7172], ["O", 0.1272, 0.4016, 0.5766], ["O", 0.2413, 0.7062, 0.5839], ["O", 0.6757, 0.2181, 0.646], ["Hf", 0.5192, 0.3829, 0.5601], ["Al", 0.5951, 0.8746, 0.8572], ["O", 0.0859, 0.1367, 0.9852], ["Hf", 0.2517, 0.3704, 0.6108], ["O", 0.4535, 0.1757, 0.9591], ["N", 0.6726, 0.0141, 0.771], ["N", 0.5961, 0.8409, 0.6772], ["Al", 0.8763, 0.4422, 0.8398], ["O", 0.5018, 0.1677, 0.8056], ["Al", 0.2969, 0.6604, 0.9125], ["O", 0.3936, 0.3462, 0.8721], ["Hf", 0.9591, 0.3392, 0.6744], ["O", 0.7763, 0.9271, 0.6606], ["Al", 0.6391, 0.3973, 0.8842], ["O", 0.6916, 0.5068, 0.9462], ["O", 0.7329, 0.6919, 0.8976], ["O", 0.5185, 0.8589, 0.9558], ["Al", 0.6759, 0.1832, 0.5965], ["O", 0.4291, 0.153, 0.8788], ["Hf", 0.8926, 0.1252, 0.5891], ["Al", 0.7005, 0.9549, 0.6183], ["O", 0.4231, 0.8475, 0.5916], ["Hf", 0.8698, 0.7364, 0.7304], ["O", 0.7247, 0.8244, 0.6022], ["Al", 0.9609, 0.9182, 0.5546], ["Hf", 0.133, 0.1406, 0.5696], ["Hf", 0.2778, 0.1125, 0.6419], ["N", 0.4609, 0.4545, 0.959], ["O", 0.3747, 0.3566, 0.7809], ["O", 0.1189, 0.3235, 0.8145], ["Hf", 0.8924, 0.5678, 0.6431], ["O", 0.6063, 0.0564, 0.9959], ["O", 0.5742, 0.9985, 0.8384], ["N", 0.9102, 0.1648, 0.6472], ["N", 0.4391, 0.0308, 0.5376], ["Al", 0.7849, 0.1885, 0.6727], ["N", 0.9074, 0.3973, 0.6218], ["Al", 0.938, 0.4899, 0.7511], ["Hf", 0.2971, 0.0639, 0.8877], ["O", 0.0058, 0.0456, 0.5445], ["O", 0.0171, 0.7947, 0.7344], ["O", 0.608, 0.1381, 0.5094], ["N", 0.7712, 0.5577, 0.6015], ["O", 0.3911, 0.6505, 0.6706], ["O", 0.6014, 0.6695, 0.9667], ["O", 0.7054, 0.5136, 0.6809], ["Hf", 0.0696, 0.1122, 0.9252], ["O", 0.2321, 0.1317, 0.7022], ["N", 0.1761, 0.5933, 0.7017], ["O", 0.2, 0.8908, 0.7208], ["O", 0.7986, 0.8628, 0.7406], ["Hf", 0.4323, 0.3212, 0.929], ["N", 0.2012, 0.5412, 0.7919], ["O", 0.5601, 0.6686, 0.7316], ["O", 0.1271, 0.3835, 0.6606], ["Al", 0.7304, 0.8295, 0.5472], ["O", 0.8622, 0.0723, 0.7858], ["O", 0.2832, 0.796, 0.9205], ["N", 0.0053, 0.9694, 0.9216], ["O", 0.1843, 0.2007, 0.8943], ["Al", 0.6546, 0.5392, 0.6337], ["Hf", 0.0465, 0.5985, 0.9291], ["O", 0.4063, 0.8312, 0.7039], ["N", 0.3206, 0.9606, 0.6505], ["Al", 0.2965, 0.0123, 0.5323], ["N", 0.738, 0.6994, 0.5273], ["O", 0.6646, 0.3785, 0.535], ["Al", 0.2856, 0.859, 0.6828], ["N", 0.2018, 0.1104, 0.5121], ["N", 0.2079, 0.0238, 0.9369], ["O", 0.5749, 0.4612, 0.7576], ["Hf", 0.6903, 0.9402, 0.7132], ["Al", 0.7599, 0.1122, 0.7549], ["Al", 0.9966, 0.3742, 0.5785], ["Hf", 0.355, 0.8499, 0.765], ["O", 0.2692, 0.8791, 0.532], ["O", 0.0117, 0.2606, 0.9333], ["O", 0.2457, 0.0217, 0.5829], ["O", 0.241, 0.7737, 0.6484], ["O", 0.3597, 0.4933, 0.7306], ["Al", 0.0258, 0.716, 0.8446], ["O", 0.2495, 0.2223, 0.5877], ["O", 0.6148, 0.9012, 0.5407], ["O", 0.4256, 0.6427, 0.8019], ["Al", 0.5586, 0.5481, 0.9415], ["N", 0.0323, 0.7591, 0.9364], ["Hf", 0.9157, 0.3934, 0.9269], ["O", 0.4964, 0.7945, 0.8722], ["Al", 0.0812, 0.2806, 0.7642], ["O", 0.8478, 0.8835, 0.5308], ["O", 0.8985, 0.7482, 0.8474], ["N", 0.9073, 0.4607, 0.5443], ["O", 0.0468, 0.5817, 0.6297], ["O", 0.1118, 0.733, 0.8056], ["N", 0.3446, 0.0013, 0.7687], ["Al", 0.1376, 0.5194, 0.66], ["O", 0.1926, 0.4283, 0.879], ["O", 0.287, 0.7998, 0.8153], ["Hf", 0.1457, 0.8815, 0.9172], ["Al", 0.4622, 0.4057, 0.742], ["Al", 0.5084, 0.9349, 0.5705], ["O", 0.2814, 0.3405, 0.9538], ["O", 0.7048, 0.8428, 0.8277], ["O", 0.5799, 0.2947, 0.9112], ["Hf", 0.4588, 0.2748, 0.6501], ["Hf", 0.1564, 0.3428, 0.9222], ["O", 0.2149, 0.5907, 0.9431], ["O", 0.5012, 0.8436, 0.7807], ["N", 0.8961, 0.5518, 0.9328], ["Al", 0.2671, 0.4372, 0.764], ["O", 0.0627, 0.447, 0.9481], ["O", 0.2188, 0.9496, 0.8642], ["Hf", 0.76, 0.6928, 0.8293], ["Hf", 0.9146, 0.8698, 0.9014], ["N", 0.8181, 0.8549, 0.9601], ["O", 0.6226, 0.0877, 0.9139], ["Al", 0.4963, 0.1619, 0.5386], ["Al", 0.7717, 0.5572, 0.9049], ["O", 0.0383, 0.1232, 0.8585], ["Hf", 0.4827, 0.6326, 0.8617], ["O", 0.488, 0.3295, 0.7012]]}, "definitions": "The barrier for holes is the channel's valence edge less the insulator's, and that for electrons is the insulator's conduction edge less the channel's. By our own rule, the glass's valence edge passes over one filled level for every 20 anions, which in oxides usually puts it 0.2 to 0.7 eV under the highest, and with nitrogen can put it further. Its conduction edge passes over up to as many empty levels that are spread over fewer than ten atoms.", "notes_on_the_results": {"caveats": ["The channel has next to no gap in this calculation, and any that the real one has would lower the barrier for electrons."]}, "run_times": ["r²SCAN and HSE06 on the channel's crystal in our DFT code (8 atoms): 59 s on 16 vCPUs (AMD EPYC).", "melt, quench and vibrations of the glass with PET-MAD, 6 runs (114 atoms): 3,104 to 4,281 s each on 4 vCPUs (AMD EPYC).", "r²SCAN relaxation of the glass in our DFT code, 6 runs (114 atoms): 205 to 747 s each on 16 vCPUs (Intel Xeon).", "levels of the glass in our DFT code, once with HSE06 and twice with dielectric-dependent PBE0, 6 runs (114 atoms): 409 to 640 s each on 16 vCPUs (AMD EPYC).", "melt and quench of the insulator on the channel with PET-MAD, 10 runs (296 atoms): 1,260 to 3,901 s each on 16 vCPUs (AMD EPYC).", "r²SCAN relaxation of the stack in our DFT code, 10 runs (296 atoms): 622 to 1,046 s each on 16 vCPUs (AMD EPYC, Intel Xeon)."]}